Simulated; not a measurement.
{"formula": "NbIr", "space_group": "P4/mmm", "property": "relaxed structure and ground state", "method": {"name": "BEEF-vdW", "program": "VASP 6.6.1", "in_general": "The crystal is relaxed with density functional theory in VASP, a plane-wave PAW code, using BEEF-vdW, a nonlocal van der Waals functional that was trained on molecules, solids and surfaces, with spin. DFT starts from a learned potential's guess (PET-MAD or PET-OMat) where that lies near the starting structure, and from the starting structure too where the guess goes far. A few collinear magnetic orders are tried wherever a moment survives, and the relaxation keeps the starting symmetry unless such an order lowers it. All this is at 0 K, for perfectly ordered crystals, without zero-point energy, spin–orbit coupling or a Hubbard U. VASP gives the energies, forces and stresses, and our own optimiser moves the atoms and the cell, with the stress corrected for the finite cutoff."}, "structure": {"cell": {"a": 2.879, "c": 3.899}, "sites": [["Nb", "1a", 0, 0, 0], ["Ir", "1d", 0.5, 0.5, 0.5]], "relaxed_in": "BEEF-vdW", "starting_structure": "a measured one from the Crystallography Open Database", "before_relaxation": {"space_group": "P4/mmm", "cell": {"a": 2.848, "c": 3.863}, "sites": [["Nb", "1a", 0, 0, 0], ["Ir", "1d", 0.5, 0.5, 0.5]]}}, "values": {"volume_Å3_per_atom": 16.16, "density_g_per_cm3": 14.65, "formation_energy_eV_per_atom": -0.534, "band_gap_eV": 0.0, "magnetic_order": "none"}, "measured": ["Measured at an unlisted temperature: a = 2.848 Å and c = 3.863 Å (Giessen and Grant, Acta Crystallographica, 1964; COD 2310164). The relaxed volume is 3.1% larger."], "notes_on_the_results": {"notes": ["Relaxed NbIr: space group P4/mmm, 2 atoms in the primitive cell, 16.16 Å³ per atom, 14.65 g/cm³", "Neighbours: Nb has 8 Ir at 2.82 Å and 4 Nb at 2.88 Å [cuboctahedron]. Ir has 8 Nb at 2.82 Å and 4 Ir at 2.88 Å [cuboctahedron].", "Formation energy: −0.534 eV per atom, from bcc Nb (space group Im-3m) and fcc Ir (space group Fm-3m).", "Magnetism: no moments. No lower state came from starting with parallel or opposed spins.", "Band gap (BEEF-vdW): none, so it is a metal. The density of states at the Fermi level, averaged over about 0.1 eV, is 0.83 per eV per atom."]}, "run_times": {"this_calculation": ["VASP, BEEF-vdW single point, 10 runs (light settings): from 15 s (2 atoms, 150 k-points, spin-polarised) to 2.5 min (4 atoms, 600 k-points, spin-polarised) on 16 vCPUs, summing to 8.0 min.", "The learned potential PET-OMat, finite-difference Hessian to precondition DFT's relaxation, 2 runs (2 atoms): 13 to 14 s each on 4 vCPUs (Intel Xeon).", "VASP, BEEF-vdW relaxation, 2 runs (2 atoms): 69 s (3,380 k-points, 3 steps) and 93 s (1,372 k-points, 4 steps) on 16 vCPUs.", "VASP, BEEF-vdW single point with band energies (2 atoms, 1,372 k-points, bands at 298 k-points): 53 s on 16 vCPUs (AMD EPYC).", "Together these used 3.1 vCPU-hours."]}}